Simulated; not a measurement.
{"formula": "VRh3Ga2", "space_group": "P4/mmm", "property": "altermagnetism and spin splitting", "method": {"name": "r²SCAN", "program": "dft", "known_error": "Its classing of a given order agreed with a second analysis for all 137 antiferromagnets in our tests, so it is as sure as the calculated order and structure."}, "notes": ["In the calculated order, spins are opposed in half of the V–V pairs at 2.87 Å and in half at 4.06 Å. The real crystal's pattern can be another.", "The remaining notes are on the crystal's structure and ground state.", "A non-collinear magnetic order, of which none was calculated, may be lower.", "r²SCAN can give a metal moments that are too large, or that the real one lacks, and can choose the wrong order."], "caution": "The crystal's structure or ground state is in some doubt; see the notes after the results.", "values": {"is_altermagnet": false, "largest_spin_moment_within_a_sphere_μB": 1.08}, "structure": {"cell": {"a": 2.871, "c": 9.874}, "sites": [["V", "1a", 0, 0, 0], ["Rh", "1d", 0.5, 0.5, 0.5], ["Rh", "2h", 0.5, 0.5, 0.1756], ["Ga", "2g", 0, 0, 0.3368]], "relaxed_in": "r²SCAN", "starting_structure": "a calculated one from the Alexandria database"}, "ground_state": {"method": "r²SCAN", "program": "dft", "energy_above_hull_meV_per_atom": 27, "magnetic_order": "antiferromagnetic"}, "notes_on_the_results": {"notes": ["It isn't an altermagnet, since a translation takes one spin's atoms to the other's, which makes the two spins' bands the same at every k-point. None of the orders that were searched is one.", "The remaining notes are on the crystal's structure and ground state.", "In its magnetic order, a distortion shifts atoms by up to 0.05 Å, which is averaged out in the structure that is given."]}}